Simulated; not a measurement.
{"title": "CH₃* + H* → CH₄(g), at two neighbouring top atoms (N–CH₃ and N–H) on otherwise H-covered GaN(000-1)", "sort": "recombinative desorption", "process": "epitaxy on GaN from the vapour, or its doping, pretreatment or contamination", "equation": "CH₃* + H* → CH₄(g)", "surface": "H-covered GaN(000-1): the face that ends in N. Three top atoms in four bear H, except at the reacting site. The site is two neighbouring top atoms (N and N), of which the first bears CH₃ and the second H. In the equation, * marks a group on the surface.", "series": [{"series": "recombinative desorption, as the face changes (reaction: CH₃* + H* → CH₄(g); crystal: GaN; cover of the other sites: H)", "what_changes": "the face", "here": "(000-1), at two neighbouring top atoms (N–CH₃ and N–H), with one top atom in four uncovered"}, {"series": "recombinative desorption, as the reaction changes (crystal: GaN; face: (000-1); cover of the other sites: H; site: two neighbouring top atoms)", "what_changes": "the reaction", "here": "CH₃* + H* → CH₄(g), at two neighbouring top atoms (N–CH₃ and N–H), with one top atom in four uncovered"}, {"series": "recombinative desorption, as the crystal changes (reaction: CH₃* + H* → CH₄(g); face: (000-1); cover of the other sites: H; site: two neighbouring top atoms)", "what_changes": "the crystal", "here": "GaN, at two neighbouring top atoms (N–CH₃ and N–H), with one top atom in four uncovered"}], "method": {"slab": "The slab has 8 atomic layers, and was built at the bulk's r²SCAN+rVV10 lattice constants. Its lowest two layers are held, as is the underside's ending of H on three dangling bonds in four and NH₃ on the fourth. The top's reconstruction and cover were chosen, and weren't tested against others. For this record DFT relaxed all but the 45 held atoms of the slab's 129 (Ga₄₈CH₂₉N₅₁), in a periodic cell of 11.01 by 11.01 Å at 120° (1.05 nm²) that is 27.5 Å high.", "dft": "Plane-wave PAW DFT in our DFT code, with a cutoff of 510 eV (around which the plane waves fade out), a 2×2 mesh of k-points shifted from Γ by 0.5 and 0.5 of a step, Gaussian smearing of 0.02 eV and a dipole correction. Each gas is one molecule in a box, at the same cutoff. Structures were converged on r²SCAN+rVV10's own forces, to 0.03 eV/Å unless a doubt says otherwise, by our optimiser, in which a learned potential only chooses the next point. Each energy is then a single point with a search for lower electronic states, magnetic ones included. The values in HSE06-D3(BJ), rev-vdW-DF2 and RPBE are such single points on r²SCAN+rVV10's structures, and not those methods' own minima or saddles. RPBE has no dispersion term, so can put a state that dispersion binds, as it does a large adsorbed molecule, far too high.", "search": "Paths were searched with the potential PET-MAD (PET-MAD-S 1.6, learned from r²SCAN without spin), with D3(BJ) added. From 1 choice of reacting atoms it relaxed 95 poses with the bonds half made, tried to climb from 1 of them to saddles, and drove the bonds from 10 other starts, and found 4 paths, repeats included. One of the lowest paths was then tried in DFT. Each saddle has a negative curvature in DFT, and was followed down on both sides. A lower path, or another reaction altogether, may exist.", "zero_point_terms": "They are harmonic, from the vibrations of 12 atoms at and around the reacting bonds, with all the others held. Each is for r²SCAN+rVV10's own states, and needn't suit a method whose value is between others.", "warnings": "The optimiser's points go through the program's interface for dynamics, which can warn of a trajectory's energy whenever the search jumps to an unrelated structure. A real change of electronic state at a given structure shows against its single point, and is then listed as a doubt."}, "known_errors": ["This sort of step missed our check against measurements. Against 6 measured barriers to the desorption of H₂ from Si, Ge and diamond, and of HCl and HBr from Ge, with zero-point terms added and the lowest of our mechanisms for each, r²SCAN+rVV10 was off by 0.33 eV on average (15% of their mean size), and too high in 4. On the same structures the error was 0.34 eV (15%) in HSE06-D3(BJ), 0.43 eV (19%) in rev-vdW-DF2, 0.49 eV (21%) in RPBE. Of 8 differences over 0.3 eV between those cases, r²SCAN+rVV10 had the right sign in 8, and was off by 0.63 eV (39%) on average. Most of the references rest on desorption peaks with an assumed prefactor, and are uncertain by about 15%. The largest misses, on diamond, are each for one mechanism. ", "In 94 random steps of this kind, a second search with two to four times the tries found a path more than 0.1 eV lower, or one with no barrier, in 6, where barriers averaged 1.0 eV. Six slower ones hadn't ended, and neither search can find a mechanism that wasn't among its routes.", "On our structures, mostly of non-metals, VASP's single points repeated 133 of r²SCAN+rVV10's barriers to 0.008 eV on average (1% of their mean size), and 159 reaction energies to 0.012 eV (1%). A finer k-mesh moved such values by under 0.01 eV on average (under 1%), and by 0.17 eV at most.", "Energies are electronic ones, extrapolated to no smearing, with no zero-point, thermal or entropy terms and no spin–orbit coupling. They hold for this slab and coverage, and the slab's size wasn't varied for this case."], "doubts": ["Some of these results are doubtful; see the notes after them."], "reacting_bonds": {"site_and_mechanism": "the two groups join and leave", "bonds_to_form": ["C126–H125"], "bonds_to_break": ["N5–C126", "N3–H125"]}, "outcome": "One saddle was found on the path.", "values": [{"quantity": "barrier, for a part of the step", "definition": "The energy of the saddle less that of the surface before the step.", "eV": {"r²SCAN+rVV10": 3.91, "HSE06-D3(BJ)": 4.25, "rev-vdW-DF2": 3.99, "RPBE": 3.71}, "agreement": "The slab's 3 methods with dispersion span 0.34 eV, or 9% of r²SCAN+rVV10's value.", "zero_point_term_to_add_eV": {"r²SCAN+rVV10": -0.31}}, {"quantity": "reverse barrier, for a part of the step", "definition": "The energy of the saddle less that of the path's end.", "eV": {"r²SCAN+rVV10": 0.41, "HSE06-D3(BJ)": 0.41, "rev-vdW-DF2": 0.34, "RPBE": 0.46}, "agreement": "The slab's 3 methods with dispersion span 0.07 eV, or 17% of r²SCAN+rVV10's value.", "zero_point_term_to_add_eV": {"r²SCAN+rVV10": -0.16}}, {"quantity": "reaction energy", "definition": "The energy of the products apart less that of the surface before the step. It's negative where the step releases energy. The surface after is the lowest of 2 relaxed forms.", "eV": {"r²SCAN+rVV10": 3.69, "HSE06-D3(BJ)": 4.06, "rev-vdW-DF2": 3.81, "RPBE": 3.16}, "agreement": "The slab's 3 methods with dispersion agree on the sign, and span 0.37 eV, or 10% of r²SCAN+rVV10's value. RPBE, without dispersion, has the same sign as r²SCAN+rVV10.", "zero_point_term_to_add_eV": {"r²SCAN+rVV10": -0.18}}, {"quantity": "reaction energy before anything leaves", "definition": "The energy of the path's end less that of the surface before the step.", "eV": {"r²SCAN+rVV10": 3.5, "HSE06-D3(BJ)": 3.84, "rev-vdW-DF2": 3.65, "RPBE": 3.25}, "agreement": "The slab's 3 methods with dispersion agree on the sign, and span 0.34 eV, or 10% of r²SCAN+rVV10's value. RPBE, without dispersion, has the same sign as r²SCAN+rVV10.", "zero_point_term_to_add_eV": {"r²SCAN+rVV10": -0.15}}, {"quantity": "desorption energy of what leaves", "definition": "The energy of the products apart less that of the path's end. It includes the surface's relaxation afterwards, and no barrier to it was searched for.", "eV": {"r²SCAN+rVV10": 0.19, "HSE06-D3(BJ)": 0.22, "rev-vdW-DF2": 0.16, "RPBE": -0.09}, "agreement": "The slab's 3 methods with dispersion agree on the sign, and span 0.06 eV, or 32% of r²SCAN+rVV10's value. RPBE, without dispersion, has the opposite sign to r²SCAN+rVV10.", "zero_point_term_to_add_eV": {"r²SCAN+rVV10": -0.03}}], "notes": ["Where two minima follow each other on the path, the saddle between them wasn't located. They can differ in conformation or in bonding.", "No rate is given, since the barrier or the vibrations that were calculated don't support one."], "states": {"about": "All of these are r²SCAN+rVV10's, unless a key names another method. An atom's number is its place in the cell, and a bonded neighbour is any atom within about 1.3 times the sum of the covalent radii, which at a saddle can be a mere contact. Energies count from the surface before the step, with any arriving gas far away. An imaginary wavenumber is from DFT's curvature along a direction that the optimiser's model gave, so its size is a lower limit. Stiff vibrations are the harmonic ones above 1300 cm⁻¹, of the atoms around the reacting bonds alone. Atoms' moments are Hirshfeld's. A slab's gap and edges are those of the whole thin slab at its k-points, surface states and underside included, so they aren't the material's own. Those points omit Γ, so they can overstate even the slab's gap, and serve only to compare states. Where a molecule has no bound empty level, its LUMO is a state of its box. The dipole is the whole cell's, and is positive where its positive end is on top.", "in_order": [{"state": "the surface before the step", "is": "a minimum", "energy_eV": 0.0, "lengths_Å": {"C126–H125": 3.24, "N5–C126": 1.48, "N3–H125": 1.02}, "stiff_vibrations_per_cm": [1433, 1485, 1506, 2966, 3017, 3040, 3459], "bonded_neighbours_Å": {"N3": "H125 1.02, Ga14 1.94, Ga17 1.96, Ga15 1.96", "N5": "C126 1.48, Ga18 1.95, Ga15 1.97, Ga19 1.97", "H125": "N3 1.02", "C126": "H127 1.10, H129 1.10, H128 1.10, N5 1.48"}, "bader_charges_e": {"N3": -1.47, "N5": -1.42, "H125": 0.35, "C126": 0.33}, "gap_eV": {"r²SCAN+rVV10": 3.13, "HSE06-D3(BJ)": 3.9}, "band_edges_from_the_vacuum_eV": {"r²SCAN+rVV10": {"highest_filled": -4.48, "lowest_empty": -1.34}, "HSE06-D3(BJ)": {"highest_filled": -4.98, "lowest_empty": -1.08}}, "dipole_e_Å": 0.11}, {"state": "the path's start", "is": "a minimum", "energy_eV": 0.0, "lengths_Å": {"C126–H125": 3.24, "N5–C126": 1.48, "N3–H125": 1.02}}, {"state": "intermediate 1", "is": "a minimum", "energy_eV": 3.42, "lengths_Å": {"C126–H125": 2.52, "N5–C126": 4.66, "N3–H125": 1.02}}, {"state": "the saddle", "is": "a saddle", "energy_eV": 3.91, "lengths_Å": {"C126–H125": 1.3, "N5–C126": 4.14, "N3–H125": 1.29}, "angles_deg": {"N5–C126–H125": 51, "N3–H125–C126": 176}, "imaginary_wavenumber_per_cm": 1454, "stiff_vibrations_per_cm": [1419, 1428, 3053, 3190, 3196], "bonded_neighbours_Å": {"N3": "H125 1.29, Ga14 1.93, Ga15 1.94, Ga17 1.94", "N5": "Ga18 1.91, Ga15 1.92, Ga19 1.93", "H125": "N3 1.29, C126 1.30", "C126": "H127 1.09, H129 1.09, H128 1.09, H125 1.30"}, "bader_charges_e": {"N3": -1.36, "N5": -1.24, "H125": 0.26, "C126": -0.12}, "moments_muB": {"cell": 0.0, "N5": -0.73, "N3": 0.41, "C126": 0.37}, "gap_eV": {"r²SCAN+rVV10": 0.77, "HSE06-D3(BJ)": 1.69}, "dipole_e_Å": 0.04}, {"state": "the path's end", "is": "a minimum", "energy_eV": 3.5, "lengths_Å": {"C126–H125": 1.09, "N5–C126": 5.18, "N3–H125": 2.81}, "bonded_neighbours_Å": {"N3": "Ga14 1.91, Ga15 1.92, Ga17 1.92", "N5": "Ga18 1.91, Ga15 1.92, Ga19 1.92", "H125": "C126 1.09", "C126": "H127 1.09, H125 1.09, H129 1.09, H128 1.09"}, "bader_charges_e": {"N3": -1.23, "N5": -1.24, "H125": 0.01, "C126": -0.01}, "moments_muB": {"cell": -2.0, "N5": -0.73, "N3": -0.72}, "gap_eV": {"r²SCAN+rVV10": 0.76, "HSE06-D3(BJ)": 1.67}, "dipole_e_Å": -0.06}, {"state": "the surface after the step", "is": "a minimum", "bonded_neighbours_Å": {"N3": "Ga14 1.91, Ga15 1.92, Ga17 1.92", "N5": "Ga18 1.91, Ga15 1.92, Ga19 1.93"}, "bader_charges_e": {"N3": -1.24, "N5": -1.24}, "moments_muB": {"cell": 2.0, "N3": 0.73, "N5": 0.73}, "gap_eV": {"r²SCAN+rVV10": 0.74, "HSE06-D3(BJ)": 1.64}, "band_edges_from_the_vacuum_eV": {"r²SCAN+rVV10": {"highest_filled": -4.74, "lowest_empty": -4.0}, "HSE06-D3(BJ)": {"highest_filled": -5.21, "lowest_empty": -3.57}}, "dipole_e_Å": -0.07}, {"state": "the leaving gas", "is": "a molecule of CH₄", "lengths_Å": {"C126–H125": 1.09}, "bonded_neighbours_Å": {"H125": "C126 1.09", "C126": "H128 1.09, H127 1.09, H125 1.09, H129 1.09"}, "bader_charges_e": {"H125": -0.01, "C126": 0.02}, "homo_lumo_gap_eV": {"r²SCAN+rVV10": 9.74, "HSE06-D3(BJ)": 10.18}}]}, "structures": {"about": "Positions in Å of the reacting groups and the atoms that hold them, with the vacuum along +z. The slab is periodic in its plane, so two bonded atoms may be printed a cell apart. The minima and saddles are r²SCAN+rVV10's.", "the path's start": "N3 -0.91 1.59 16.64; N5 1.83 3.18 16.69; Ga14 -1.83 0.00 16.01; Ga15 0.96 1.53 16.05; Ga17 -1.91 3.18 16.06; Ga18 3.66 3.18 16.01; Ga19 0.96 4.82 16.05; H125 -0.92 1.57 17.66; C126 1.84 3.18 18.17; H127 2.34 4.07 18.57; H128 0.82 3.18 18.57; H129 2.33 2.28 18.57", "the saddle": "N3 -0.92 1.59 16.57; N5 1.83 3.18 16.45; Ga14 -1.84 -0.01 16.01; Ga15 0.95 1.51 16.07; Ga17 -1.91 3.18 16.07; Ga18 3.68 3.18 16.01; Ga19 0.94 4.85 16.07; H125 -0.91 1.54 17.85; C126 -0.80 1.45 19.15; H127 -0.79 2.48 19.49; H128 -1.68 0.91 19.47; H129 0.13 0.92 19.28", "the path's end": "N3 -0.92 1.59 16.44; N5 1.83 3.18 16.45; Ga14 -1.85 -0.02 16.01; Ga15 0.97 1.51 16.08; Ga17 -1.92 3.20 16.07; Ga18 3.69 3.18 16.01; Ga19 0.94 4.85 16.07; H125 -1.91 1.36 19.06; C126 -1.36 0.56 19.56; H127 -1.22 0.83 20.61; H128 -1.94 -0.37 19.52; H129 -0.40 0.42 19.08"}, "notes_on_the_results": {"doubts": ["N5–C126 parted between the path's start and intermediate 1, where no saddle was located, so the saddles given are those of other parts of the step.", "Intermediate 1 lies 3.42 eV above the path's start. No path up to it was converged, so a higher saddle may lie there.", "The total spin changes between the path's start and intermediate 1. The crossing between the spin states wasn't calculated, and may lie higher or slow the step.", "The total spin changes between intermediate 1 and the saddle. The crossing between the spin states wasn't calculated, and may lie higher or slow the step.", "The total spin changes between the saddle and the path's end. The crossing between the spin states wasn't calculated, and may lie higher or slow the step.", "The program warned of the electronic state or energy of the path's end (changed order)."]}, "run_times": ["relaxations with the learned potential PET-MAD and D3(BJ) (129 atoms): 20 s on 8 vCPUs (AMD EPYC).", "search for the step's paths with the learned potential PET-MAD and D3(BJ) (129 atoms): 2,475 s on 16 vCPUs (AMD EPYC).", "r²SCAN+rVV10 relaxation in our DFT code, with the learned potential PET-MAD choosing the steps, 4 runs (124 to 129 atoms): 65 to 579 s each on 16 vCPUs (AMD EPYC, Intel Xeon).", "r²SCAN+rVV10 single point in our DFT code, with a search for lower electronic states, 12 runs (124 to 129 atoms): 109 to 1,424 s each on 16 vCPUs (AMD EPYC, AMD EPYC 9R45, Intel Xeon, Intel Xeon Platinum 8488C).", "r²SCAN+rVV10 search for saddles and their ends in our DFT code, with the learned potential PET-MAD choosing the steps, 2 runs (129 atoms): 1,869 to 8,409 s each on 16 vCPUs (AMD EPYC 9755, Intel Xeon).", "r²SCAN+rVV10 relaxation of a molecule in our DFT code, with the learned potential PET-MAD choosing the steps (5 atoms): 16 s on 8 vCPUs (AMD EPYC).", "r²SCAN+rVV10 single point of a molecule in our DFT code, with a search for lower electronic states (5 atoms): 21 s on 8 vCPUs (AMD EPYC).", "rev-vdW-DF2 single point of a molecule in our DFT code, with a search for lower electronic states (5 atoms): 11 s on 8 vCPUs (AMD EPYC).", "RPBE single point of a molecule in our DFT code, with a search for lower electronic states (5 atoms): 6 s on 8 vCPUs (AMD EPYC).", "HSE06-D3(BJ) single point of a molecule in our DFT code, with a search for lower electronic states (5 atoms): 11 s on 8 vCPUs (AMD EPYC).", "rev-vdW-DF2 single point in our DFT code, with a search for lower electronic states (129 atoms): 291 s on 16 vCPUs (Intel Xeon).", "RPBE single point in our DFT code, with a search for lower electronic states (129 atoms): 76 s on 16 vCPUs (AMD EPYC).", "HSE06-D3(BJ) single point in our DFT code, with a search for lower electronic states (129 atoms): 1,486 s on 16 vCPUs (Intel Xeon).", "rev-vdW-DF2 single points on 3 structures in our DFT code, with a search for lower electronic states (129 atoms): 877 s on 16 vCPUs (AMD EPYC).", "RPBE single points on 3 structures in our DFT code, with a search for lower electronic states (129 atoms): 868 s on 16 vCPUs (AMD EPYC).", "HSE06-D3(BJ) single points on 3 structures in our DFT code, with a search for lower electronic states (129 atoms): 3,996 s on 32 vCPUs (Intel Xeon).", "r²SCAN+rVV10 force constants by finite differences in our DFT code, 4 runs (124 to 129 atoms): 1,412 to 9,366 s each on 16 vCPUs (AMD EPYC, Intel Xeon).", "r²SCAN+rVV10 force constants by finite differences in our DFT code (5 atoms): 56 s on 8 vCPUs (AMD EPYC)."]}